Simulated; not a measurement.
{"formula": "LaPd5Ga7", "space_group": "Imm2", "property": "relaxed structure and formation energy", "method": {"name": "r²SCAN", "program": "dft", "known_error": "On alloys and other crystals with few anions or none in our tests, it missed measured formation enthalpies by 0.05 eV per atom and volumes by 1.5% on average. Its competing phases and elements may have used any of our builds. Put on one zero, their energies agreed within 0.13 meV per atom in nine of ten, but about one magnetic run in fifty ended in another state."}, "notes": ["A learned potential took the relaxation's first steps, and DFT finished it. No distortion of lower symmetry was looked for, except any that an order of spins or orbitals brings, so the crystal may be unstable against one.", "The hull is built from a list of measured and predicted phases of these elements, in the same method. Most of those were relaxed by a learned potential and then loosely by DFT, which in a few left the potential's cell as it was.", "In our tests the cohesive energies of 22 transition metals missed by 0.4 eV per atom on average, and a compound carries its elements' errors in proportion.", "The states at the Fermi level are averaged over about 0.1 eV.", "A label such as Pd1 counts that element's sites, in the structure's order.", "The formation energy is relative to double hcp La, fcc Pd (ferromagnetic in r²SCAN, unlike the real metal; the moments lower that metal by about 10 meV per Pd atom) and α-Ga.", "Our list of phases has no other structure of this formula, so none was compared."], "values": {"formation_energy_eV_per_atom": -0.608, "energy_above_hull_meV_per_atom": 109, "cohesive_energy_eV_per_atom": 4.02, "band_gap_eV": 0.0, "states_at_fermi_level_per_eV_per_atom": 0.37, "unenhanced_sommerfeld_coefficient_mJ_per_K2_per_mol_of_atoms": 0.88, "density_g_per_cm3": 8.83, "volume_Å3_per_atom": 16.76, "magnetic_order": "none", "dimensions_of_bonding": 3, "is_polar": true, "nearest_neighbours_Å": {"Ga–Ga": 2.49, "Pd–Ga": 2.52, "La–Ga": 3.03}, "neighbours": {"La": "10 Ga at 3.03 to 3.49 Å and 10 Pd (2 at 3.34, 4 at 3.35 and 4 at 3.54 Å)", "Pd1": "6 Ga (2 at 2.62, 2 at 2.63 and 2 at 2.95 Å), 4 Pd at 2.83 Å and 2 La at 3.34 Å [distorted icosahedron]", "Pd2": "7 Ga at 2.52 to 2.95 Å, 3 Pd (1 at 2.71, 1 at 2.75 and 1 at 2.83 Å) and 2 La at 3.35 and 3.54 Å [icosahedron]", "Ga1": "5 Ga (1 at 2.49, 2 at 2.91 and 2 at 2.95 Å), 4 Pd at 2.71 Å and 1 La at 3.18 Å", "Ga2": "7 Ga (1 at 2.49, 2 at 3.06 and 4 at 3.26 Å), 6 Pd at 2.95 Å and 1 La at 3.03 Å", "Ga3": "4 Pd at 2.52 Å, 6 Ga (2 at 2.75, 2 at 2.90 and 2 at 2.91 Å) and 2 La at 3.49 Å [distorted icosahedron]", "Ga4": "5 Pd (2 at 2.58, 1 at 2.63 and 2 at 2.64 Å), 5 Ga (1 at 2.90, 1 at 2.95 and 3 at 3.06 Å) and 2 La at 3.30 Å", "Ga5": "5 Pd (1 at 2.62, 2 at 2.66 and 2 at 2.82 Å), 8 Ga at 2.75 to 3.35 Å and 1 La at 3.21 Å"}, "lowest_mixture_of_other_formulas": [{"formula": "PdGa", "space_group": "P2_13", "share_of_atoms": 0.615, "formation_energy_eV_per_atom": -0.656, "structure_is_from": "the Materials Project"}, {"formula": "LaPdGa3", "space_group": "Cmcm", "share_of_atoms": 0.385, "formation_energy_eV_per_atom": -0.816, "structure_is_by_analogy": true}], "energy_above_that_mixture_meV_per_atom": 109}, "structure": {"cell": {"a": 5.459, "b": 9.174, "c": 8.701}, "sites": [["La", "2a", 0, 0, 0], ["Pd", "2b", 0, 0.5, 0.2797], ["Pd", "8e", 0.2481, 0.2687, 0.7531], ["Ga", "2a", 0, 0, 0.366], ["Ga", "2a", 0, 0, 0.6523], ["Ga", "2b", 0, 0.5, 0.7502], ["Ga", "4d", 0, 0.2977, 0.4941], ["Ga", "4d", 0, 0.3496, 0.0238]], "relaxed_in": "r²SCAN", "before_relaxation": {"source": "a calculated one from the Alexandria database", "space_group": "Imm2", "cell": {"a": 5.518, "b": 9.252, "c": 8.774}, "sites": [["La", "2a", 0, 0, 0], ["Pd", "2b", 0, 0.5, 0.2805], ["Pd", "8e", 0.2484, 0.2684, 0.752], ["Ga", "2a", 0, 0, 0.3657], ["Ga", "2a", 0, 0, 0.6534], ["Ga", "2b", 0, 0.5, 0.7466], ["Ga", "4d", 0, 0.2998, 0.4935], ["Ga", "4d", 0, 0.3493, 0.022]]}}, "notes_on_the_results": {"notes": ["No lower state came from starting with parallel spins."]}, "run_times": {"relaxation_and_ground_state": ["The learned potential PET-MAD, first guess at the structure, which DFT may not use (13 atoms): 14 s on 4 vCPUs (AMD EPYC).", "r²SCAN single point, 4 runs (13 atoms): from 30 s (45 k-points, spin-polarised) to 64 s (160 k-points, spin-polarised, light settings) on 4 vCPUs (Intel Xeon), summing to 3.1 min.", "r²SCAN single point (13 atoms, 500 k-points): 48 s on 16 vCPUs (Intel Xeon).", "r²SCAN relaxation (13 atoms, 180 k-points, 5 steps): 14 s on 16 vCPUs (Intel Xeon).", "r²SCAN single point with band energies (13 atoms, 256 k-points, bands at 182 k-points): 50 s on 16 vCPUs (Intel Xeon).", "Together these used 43 vCPU-minutes."]}}